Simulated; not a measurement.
{"formula": "KTbO2", "space_group": "R-3m", "property": "Bader charges", "method": {"name": "r²SCAN, with Bader's analysis of the density", "program": "our DFT code", "known_error": "In our tests on ten compounds of lanthanides with 4f in the core, our DFT code's charge on the lanthanide was 0.03 to 0.08 e higher than VASP's, and no other element's differed by more."}, "notes": ["A Bader charge is not an oxidation state: in a salt it's usually smaller, and in an alloy it also counts how the atoms share the space.", "Our own script averages the atoms' charges, and gives any maximum of the density on a bond between two like atoms of a non-metal or metalloid to those atoms.", "The remaining notes are on the crystal's structure and ground state.", "Tb is calculated as trivalent, with its 4f electrons held in the core, so their moment and levels are left out. Its PAW file is pslibrary's, regenerated with an added f projector that was set by agreement with VASP.", "Tb's filled 4f level can really lie above the anions' bands, and narrow the gap greatly.", "The gap in r²SCAN is usually too narrow, unless a real 4f level lies inside it."], "values": {"mean_charges_e": {"K": 0.81, "Tb": 2.11, "O": -1.46}, "mean_basin_volumes_Å3": {"K": 18.6, "Tb": 14.3, "O": 16.0}}, "structure": {"cell": {"a": 3.477, "c": 18.604}, "sites": [["K", "3a", 0, 0, 0], ["Tb", "3b", 0, 0, 0.5], ["O", "6c", 0, 0, 0.2291]], "relaxed_in": "r²SCAN", "starting_structure": "a calculated one, made by putting other elements into a structure from the Materials Project or the Crystallography Open Database and relaxing it with the learned potential PET-OMat"}, "ground_state": {"method": "r²SCAN", "program": "our DFT code", "energy_above_hull_meV_per_atom": 0, "magnetic_order_without_4f_moments": "none"}, "run_times": {"this_property": ["Our DFT code, r²SCAN single point with Bader charges (4 atoms, 578 k-points): 6 s on 4 vCPUs (Intel Xeon)."]}}